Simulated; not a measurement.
{"formula": "Ti4SnC2Sb", "space_group": "P-6m2", "property": "orbital make-up of the electronic states", "method": {"name": "r²SCAN, with Löwdin's projections of the states", "program": "our DFT code", "known_error": "In our tests on 61 crystals, our DFT code and VASP agreed within 0.05 eV on a centre and 1 point on a share nine times in ten, but another choice of orbitals often changes a share by 10 to 60% of itself, and typically moves a centre by 0.1 eV, or by 0.3 for an early metal's d and 0.7 for a metal's p."}, "notes": ["Our DFT code projects the states on free atoms' orbitals, made orthogonal by Löwdin's method, and our own script averages over energy, so counts and shares are approximate.", "A shell's centre is the mean energy of the middle 80% of its filled states, over all its element's atoms, and its marks are the means around their 10% and 90% points. Its count includes its share of the bonds, so a formally empty shell has one too.", "Energies are from the Fermi level, and states are counted down to −17 eV. A shell may have gaps between its marks, so its centre is a mean and needn't be a level. Weight in a distant band can pull a mark far out, and the centre too.", "Densities of states are of both spins, and are converged to about 5%, except beside narrow peaks and in dips. Those at the Fermi level are averaged over about 0.1 eV, so beside a steep edge they take in its tail.", "The rest of the states lies in shells that aren't named, such as most elements' outer s, or in no orbital, as between the atoms. Most metals' empty p shells aren't projected on, so their neighbours' counts and shares take in part of that weight.", "These states are calculated without spin–orbit coupling, which would split Sb 5p and Sn 5p."], "structure": {"cell": {"a": 3.202, "c": 13.429}, "sites": [["Ti", "2g", 0, 0, 0.336], ["Ti", "2h", "1/3", "2/3", 0.1723], ["Sn", "1a", 0, 0, 0], ["C", "2i", "2/3", "1/3", 0.2537], ["Sb", "1d", "1/3", "2/3", 0.5]], "relaxed_in": "r²SCAN", "starting_structure": "a calculated one from the Open Quantum Materials Database"}, "values": {"filled_shells": {"Ti 3d": {"electrons_per_atom": 2.9, "centre_eV": -2.64, "lower_mark_eV": null, "upper_mark_eV": -0.5}, "Sn 5s": {"electrons_per_atom": 1.5, "centre_eV": -7.77, "lower_mark_eV": -10.6, "upper_mark_eV": -3.4}, "Sn 5p": {"electrons_per_atom": 2.9, "centre_eV": -3.48, "lower_mark_eV": null, "upper_mark_eV": -1.5}, "C 2p": {"electrons_per_atom": 3.4, "centre_eV": -3.72, "lower_mark_eV": -5.1, "upper_mark_eV": -2.8}, "Sb 5s": {"electrons_per_atom": 1.6, "centre_eV": -10.23, "lower_mark_eV": -12.8, "upper_mark_eV": -5.4}, "Sb 5p": {"electrons_per_atom": 3.5, "centre_eV": -4.1, "lower_mark_eV": null, "upper_mark_eV": -1.4}}, "states_at_the_fermi_level_per_eV_per_atom": 0.52, "mean_states_per_eV_per_atom_in_ranges_from_the_fermi_level": {"−1.5 to 0 eV": 0.38, "−0.3 to 0 eV": 0.43, "0 to 0.3 eV": 0.77, "0 to 1.5 eV": 0.75}, "shares_at_the_fermi_level_percent": {"Ti 3d": 77, "Sb 5p": 10, "Sn 5p": 5, "C 2p": 3, "Sn 5s": 1, "Sb 5s": 1, "the rest": 3}, "states_at_the_fermi_level_per_eV_per_atom_of_its_element": {"Ti 3d": 0.8, "Sn 5s": 0.03, "Sn 5p": 0.22, "C 2p": 0.058, "Sb 5s": 0.023, "Sb 5p": 0.41}}, "ground_state": {"method": "r²SCAN", "program": "our DFT code", "energy_above_hull_meV_per_atom": 32, "magnetic_order": "none"}, "notes_on_the_results": {"notes": ["Part of Ti 3d lies far down, among the s bands, which pull its lower mark down to −6.9 eV, so that isn't given as a value.", "Part of Sn 5p lies far down, among the s bands, which pull its lower mark down to −8.1 eV, so that isn't given as a value.", "Part of Sb 5p lies far down, among the s bands, which pull its lower mark down to −8.0 eV, so that isn't given as a value.", "Within 1.5 eV of the Fermi level the density of states, per eV and atom and averaged over about 0.1 eV, is highest (0.98) at +1.00 eV. Within 1.5 eV of the Fermi level it is lowest (0.29) at −1.05 eV."]}, "run_times": {"this_property": ["Our DFT code, r²SCAN single point with density of states (8 atoms, 507 k-points, 2,880-point k-mesh for the density of states): 57 s on 4 vCPUs (AMD EPYC)."]}}